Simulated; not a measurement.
{"formula": "ZrGeO4", "space_group": "I4_1/a", "property": "Seebeck coefficient against doping and temperature", "of": {"carriers": "electrons"}, "method": {"name": "Boltzmann equation at a constant relaxation time, on HSE06's bands with spin–orbit coupling, as our own script fitted them to its levels and r²SCAN's", "program": "The DFT code and BoltzTraP2 26.3.1", "known_error": "In our only tests with gaps over 1 eV in r²SCAN, on three oxides and TiCoSb, whose gaps reach 2.2 eV, it fell short of all 14 measured coefficients, typically by a third."}, "notes": ["BoltzTraP2 interpolated the bands from 417 k-points that symmetry leaves distinct, and misses further points near the edges by about 1 meV.", "Each mass is that of one parabolic band with as many electrons and the same conductivity or Seebeck coefficient.", "The values without an axis are for grains of all orientations side by side.", "While one sign of carrier conducts, the coefficient depends on how the relaxation time changes with energy, and not on its length. The second set of values has scattering in proportion to the density of states, which in doped crystals missed measurements by more, nearly always falling short, and sometimes had the wrong sign.", "The highest power factor is sought among the dopings of 10¹⁷ to 10²¹ per cm³ that give the coefficient the carriers' own sign, and leave the Fermi level within 0.5 eV of the gap.", "Doping only moves the Fermi level in the static crystal's bands, which is crude at 10²¹ per cm³. Phonon drag and polarons are left out, and whether the crystal can be so doped or so heated isn't calculated.", "The remaining notes are on the crystal's structure and ground state.", "The gap in r²SCAN is typically 20 to 30% too narrow, by our tests."], "values": {"net_doping_per_cm3": [1e+18, 1e+19, 1e+20, 1e+21], "seebeck_coefficient_microvolt_per_K": {"300 K": [-651, -453, -259, -94], "600 K": [-732, -534, -336, -147], "900 K": [-770, -572, -373, -178]}, "seebeck_coefficient_with_scattering_by_density_of_states_microvolt_per_K": {"300 K": [-594, -397, -206, -63], "600 K": [-684, -486, -290, -108], "900 K": [-728, -530, -332, -140]}, "seebeck_coefficient_by_axis_microvolt_per_K": {"a": {"300 K": [-648, -450, -257, -91], "600 K": [-728, -530, -332, -142], "900 K": [-764, -566, -368, -172]}, "c": {"300 K": [-672, -474, -280, -112], "600 K": [-759, -561, -364, -173], "900 K": [-801, -602, -404, -209]}}, "conductivity_over_relaxation_time_1e18_per_ohm_m_s": {"300 K": [0.026, 0.26, 2.5, 22], "600 K": [0.022, 0.22, 2.2, 19], "900 K": [0.018, 0.18, 1.8, 16]}, "conductivity_over_relaxation_time_by_axis_1e18_per_ohm_m_s": {"a": {"300 K": [0.034, 0.34, 3.4, 29], "600 K": [0.028, 0.28, 2.8, 25], "900 K": [0.023, 0.23, 2.3, 20]}, "c": {"300 K": [0.0083, 0.083, 0.83, 8.9], "600 K": [0.0085, 0.085, 0.86, 8.6], "900 K": [0.0081, 0.081, 0.8, 7.8]}}, "fermi_level_above_the_conduction_band_bottom_eV": {"300 K": [-0.13, -0.07, -0.01, 0.09], "600 K": [-0.32, -0.2, -0.08, 0.07], "900 K": [-0.53, -0.36, -0.17, 0.03]}, "conductivity_mass_in_electron_masses": {"300 K": [1.1, 1.1, 1.1, 1.3], "600 K": [1.3, 1.3, 1.3, 1.4], "900 K": [1.6, 1.6, 1.6, 1.8]}, "seebeck_mass_in_electron_masses": {"300 K": [3.4, 3.4, 3.4, 3.3], "600 K": [3.2, 3.2, 3.2, 3.0], "900 K": [2.8, 2.8, 2.8, 2.6]}, "highest_power_factor_over_relaxation_time_1e10_W_per_m_K2_s": {"300 K": 23, "600 K": 43, "900 K": 51}, "doping_at_that_power_factor_per_cm3": {"300 K": 4e+20, "600 K": 7e+20, "900 K": 9e+20}, "seebeck_coefficient_at_that_power_factor_microvolt_per_K": {"300 K": -148, "600 K": -174, "900 K": -184}, "gap_of_these_bands_eV": 5.77}, "structure": {"origin_choice": 2, "cell": {"a": 4.873, "c": 10.594}, "sites": [["Zr", "4a", 0, 0.25, 0.125], ["Ge", "4b", 0, 0.25, 0.625], ["O", "16f", 0.1721, 0.0165, 0.2934]], "relaxed_in": "r²SCAN", "starting_structure": "a measured one from the Crystallography Open Database"}, "ground_state": {"method": "r²SCAN", "program": "dft", "energy_above_hull_meV_per_atom": 0, "magnetic_order": "none"}, "notes_on_the_results": {"notes": ["The bands are r²SCAN's, corrected by a fit to HSE06's own levels at 44 k-points. Near the edges the fit misses a point that is left out of it by about 4 meV, on average.", "The bands have a gap of 5.77 eV, against a gap of 4.59 eV in r²SCAN with spin–orbit coupling.", "Within 0.3 eV of their bottom, the conduction bands have minima at a point near k = (0.56, 0.14, 0.01) (4 valleys). Here k is in the reciprocal axes of the conventional cell. Valleys with a barrier of under 15 meV between them count as one."]}, "run_times": {"this_property": ["r²SCAN+SOC single point with band energies, 7 runs (12 atoms, 75 k-points): from 10 s (bands at 8 k-points) to 56 s (bands at 113 k-points) on 16 vCPUs, summing to 3.9 min.", "r²SCAN+SOC single point with band energies (12 atoms, 75 k-points, bands at 4 k-points): 32 s on 4 vCPUs (Intel Xeon).", "Gaussian-process model of a hybrid's correction to the bands, 3 runs: 3 s each on 4 vCPUs (AMD EPYC), summing to 9 s.", "HSE06+SOC single point with band energies, 2 runs (12 atoms, 32 k-points, light settings): 5.8 min (bands at 16 k-points) and 8.4 min (bands at 20 k-points) on 16 vCPUs (Intel Xeon).", "BoltzTraP2, band interpolation and Boltzmann transport (12 atoms, 11 bands, 417 irreducible k-points): 11 s on 4 vCPUs (AMD EPYC).", "BoltzTraP2, band interpolation and search for valleys (12 atoms, 11 bands, 417 irreducible k-points): 5 s on 4 vCPUs (AMD EPYC).", "Together these used 4.9 vCPU-hours."]}}